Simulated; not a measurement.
{"formula": "HfNi", "space_group": "Cmcm", "property": "plasma frequency and Fermi velocity", "method": {"name": "r²SCAN", "program": "The DFT code and BoltzTraP2 26.3.1", "known_error": "In our tests on 28 metals, its plasma frequencies missed the measured ones by 13% in the median and were mostly too high, most of all in the magnets Fe and FeSn, at 1.7 and 2.6 times the measured."}, "notes": ["BoltzTraP2 interpolated the bands from 516 irreducible k-points. The sums over the Fermi surface are at 300 K, without spin–orbit coupling. The plasma frequency is Drude's, unscreened. All electrons are taken to have one mean free path λ, which isn't calculated. Correlations that make electrons heavier are left out."], "structure": {"cell": {"a": 3.214, "b": 9.832, "c": 4.046}, "sites": [["Hf", "4c", 0, 0.1395, 0.25], ["Ni", "4c", 0, 0.4163, 0.25]], "relaxed_in": "r²SCAN", "starting_structure": "a calculated one from the Materials Project"}, "values": {"plasma_frequency_eV": 3.84, "rms_fermi_velocity_1e5_m_per_s": 4.06, "resistivity_times_mean_free_path_1e-16_ohm_m2": 14.5, "lowest_plasma_frequency_eV": 3.56, "highest_plasma_frequency_eV": 4.23, "resistivity_times_mean_free_path_along_best_axis_1e-16_ohm_m2": 11.9, "resistivity_times_mean_free_path_along_worst_axis_1e-16_ohm_m2": 17.6}, "ground_state": {"method": "r²SCAN", "program": "dft", "energy_above_hull_meV_per_atom": 0, "magnetic_order": "none"}, "notes_on_the_results": {"notes": ["The plasma frequency is 4.23 eV along a, 3.70 along b and 3.56 along c, with a root mean square of 3.84.", "The resistivity times λ is 11.9 × 10⁻¹⁶ Ω m² along a, 15.1 along b and 17.6 along c, with a harmonic mean of 14.5."]}, "run_times": {"this_property": ["r²SCAN single point with band energies, 3 runs (4 atoms, 672 k-points): from 20 s (bands at 204 k-points) to 28 s (bands at 516 k-points) on 4 vCPUs (Intel Xeon), summing to 71 s.", "BoltzTraP2, band interpolation and Boltzmann transport, 2 runs (4 atoms, 4 bands): 5 s (204 irreducible k-points) and 7 s (516 irreducible k-points) on 4 vCPUs (Intel Xeon).", "Together these used 5.5 vCPU-minutes."]}}